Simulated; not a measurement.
{"formula": "Fe2Al9", "space_group": "P2_1/c", "property": "plasma frequency and Fermi velocity", "method": {"name": "r²SCAN", "program": "The DFT code and BoltzTraP2 26.3.1", "known_error": "In our tests on 28 metals, its plasma frequencies missed the measured ones by 13% in the median and were mostly too high, most of all in the magnets Fe and FeSn, at 1.7 and 2.6 times the measured."}, "notes": ["BoltzTraP2 interpolated the bands from 1328 irreducible k-points. The sums over the Fermi surface are at 300 K, without spin–orbit coupling. The plasma frequency is Drude's, unscreened. All electrons are taken to have one mean free path λ, which isn't calculated. Correlations that make electrons heavier are left out.", "These are the figures of the magnetic order that is given, and can change much with that order.", "The remaining notes are on the crystal's structure and ground state.", "r²SCAN puts the magnetic metals Cr, Fe and Co too low in energy beside many of their compounds, so one that has been made can seem unstable, most of all where that element is among its competing phases."], "caution": "The crystal's structure or ground state is in some doubt; see the notes after the results.", "structure": {"cell": {"a": 6.089, "b": 6.326, "c": 8.601, "beta": 95.08}, "sites": [["Fe", "4e", 0.263, 0.1173, 0.834], ["Al", "2a", 0, 0, 0], ["Al", "4e", 0.0755, 0.6928, 0.2247], ["Al", "4e", 0.2212, 0.1196, 0.5454], ["Al", "4e", 0.3906, 0.6875, 0.4941], ["Al", "4e", 0.4178, 0.0471, 0.2703]], "relaxed_in": "r²SCAN", "starting_structure": "a calculated one from the Materials Project"}, "values": {"plasma_frequency_eV": 2.17, "rms_fermi_velocity_1e5_m_per_s": 3.03, "resistivity_times_mean_free_path_1e-16_ohm_m2": 37.2, "lowest_plasma_frequency_eV": 1.8, "highest_plasma_frequency_eV": 2.71, "resistivity_times_mean_free_path_along_best_axis_1e-16_ohm_m2": 26.6, "resistivity_times_mean_free_path_along_worst_axis_1e-16_ohm_m2": 48.6, "spin_polarisation_of_current_percent": 58}, "ground_state": {"method": "r²SCAN", "program": "dft", "energy_above_hull_meV_per_atom": 35, "magnetic_order": "ferromagnetic", "kind_of_order_is_decided_in_this_method": false}, "notes_on_the_results": {"notes": ["The plasma frequency is 2.71 eV at 6° from the normal to the bc plane, 1.90 along b and 1.80 at 6° from c, with a root mean square of 2.17.", "The resistivity times λ is 26.6 × 10⁻¹⁶ Ω m² at 4° from the normal to the bc plane, 44.6 along b and 48.6 at 4° from c, with a harmonic mean of 37.2.", "The mean plasma frequency is 1.94 eV for the majority spin and 0.99 eV for the minority spin, which add in squares. In these sums the two spins have 0.13 and 0.17 states per eV and atom, with root-mean-square velocities of 4.14 and 1.82 × 10⁵ m/s. With one relaxation time, the current's spin polarisation is 58%, in favour of the majority spin.", "The remaining notes are on the crystal's structure and ground state.", "The magnetic order is undecided, since the lowest states are too close to rank with confidence. DFT often gives a metal weak moments that the real one lacks, so this one's may not be real."]}, "run_times": {"this_property": ["r²SCAN single point with band energies, 9 runs (22 atoms, 288 k-points, spin-polarised): from 70 s (bands at 193 k-points) to 2.8 min (bands at 443 k-points) on 16 vCPUs, summing to 15 min.", "BoltzTraP2, band interpolation and Boltzmann transport, 4 runs (22 atoms, 16 bands): from 4 s (74 irreducible k-points) to 12 s (1,328 irreducible k-points) on 4 vCPUs (AMD EPYC), summing to 25 s.", "Together these used 4.1 vCPU-hours."]}}